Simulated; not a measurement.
{"step": "RuO(chd)* → Ru(chd)* + O*", "abbreviations": {"chd": "1,3-cyclohexadiene, C6H8"}, "face": "Ru(10-11)", "about": "Part of a network of reactions for the thermal atomic layer deposition of Ru on itself. The slab was cut from the crystal at rev-vdW-DF2's lattice (a = 2.711, c = 4.276 Å), and is 6.5 Å thick, with its lowest 50% of atoms held. In rev-vdW-DF2 its surface energy is 10% above that of the lowest face that was tried, (0001). In rev-vdW-DF2's tests of this slab with Cl, CO and an adatom, a finer k-mesh than the energies' moved an energy of adsorption by up to 0.02 eV (1.0%), a wider cell (where the site was the same) by 0.008 eV (0.4%), and more held layers by 0.09 eV (4.8%), where the percentages are of those energies' mean size.", "method": "Plane-wave PAW DFT in our DFT code. rev-vdW-DF2 made the structures and vibrations, from starts that learned potentials proposed, and r²SCAN+rVV10, optB88-vdW and RPBE are single points on those structures. optB88-vdW is close kin to rev-vdW-DF2, so their agreement shows little, and RPBE has no dispersion, so it binds large fragments too weakly. A star marks what is adsorbed. Each fragment is alone in its cell on a clean face, where a film that grows is crowded and rough. Energies are electronic, with no zero-point energy unless they say so. The slab is Ru56, with its lowest 28 atoms held, in a cell of 0.93 nm² by 25 Å, with a dipole correction. Its k-mesh is 2×2 shifted for structures and 3×3 for energies, which are extrapolated from a Gaussian smearing of 0.2 eV. Each energy had a search for lower electronic states. rev-vdW-DF2's also tested for a magnet, and the other methods have spin only where it found one. Wavenumbers are with the slab held still, so by the reduced mass the stretch of a bond to one of its atoms is too low, by up to about half where that atom is much the lighter. Reactants and products are each at their lowest found, and apart, from runs that aren't among those timed here. Atoms count as bonded within 1.22 times the sum of their covalent radii plus 0.1 Å, and hollows of different stacking aren't told apart.", "search": "The learned potential PET-MAD began 18 scans and 40 guesses with the bonds half made, and refined the lowest, which it also tried at 24 other places. Another learned potential climbed from 32 copies of the lowest tops. DFT tried 4 of the lowest paths, and a lower one may exist. Moves between sites and conformers are taken to be faster than the step. One calculator jumped between all these structures, which is the likely cause of any warning on its trajectory's energy.", "known_errors": ["Against 15 barriers of small molecules on Ru, Rh, Ir and NiAl, derived from measurements (three are those of functionals that match molecular beams, one of them RPBE), the mean absolute error was 0.41 eV (46% of the mean size) in rev-vdW-DF2, 0.50 (55%) in r²SCAN+rVV10, 0.35 (39%) in optB88-vdW and 0.16 (18%) in RPBE. On average rev-vdW-DF2 put the 7 from the gas 0.56 eV (77%) too low, the 5 splittings on the surface 0.29 eV (31%) too low and the 3 recombinations 0.28 eV (22%) too high. In rev-vdW-DF2, 29 differences between them of over 0.2 eV (0.87 on average) were 58% off, and 86% had the right sign. So rev-vdW-DF2 missed our pass mark (0.2 eV and 25%, with differences under 50% off and 85% right in sign). RPBE met it. Trends between faces are barely tested. No measured case had a halogen, a precursor or a large ligand, or was on Mo or a silicide.", "In all 26 whole reactions that were checked against tabulated enthalpies (of metal halides, carbonyls and RuO₄), all four methods put the way from the gaseous precursor to the film too far uphill, by a mean 1.6 to 1.9 eV a molecule (47% to 57% of the mean size). Their spread doesn't show this error, and how it's shared among the steps is unknown.", "A random 162 steps were searched again on PET-MAD alone, about three times as hard and from another seed. In rev-vdW-DF2 its top was over 0.1 eV lower (about 14% of a typical barrier) in 24, and that much higher in 11. Only 10 of the lower ones were converged saddles that lead to the products, and those were at most 0.5 eV lower.", "As a test of the program alone, VASP made r²SCAN+rVV10 single points on the same structures for 1099 steps of smaller fragments without spin. Its barriers differed from our DFT code's by a mean 0.004 eV (0.6% of their mean size), and by at most 0.03."], "outcome": "The top is a saddle that was converged on DFT's forces, with a negative curvature along its mode. DFT relaxations from its two sides gave the structures before and after it. Those could stop at 0.05 eV/Å, so either may be a shelf and no true minimum.", "top_above_the_reactants_eV": {"rev-vdW-DF2": 0.39, "r²SCAN+rVV10": 0.47, "optB88-vdW": 0.37, "RPBE": 0.1, "range": "0.37 eV, 111% of their mean size (0.10 eV without RPBE)"}, "reaction_energy_eV": {"rev-vdW-DF2": -0.31, "r²SCAN+rVV10": -0.29, "optB88-vdW": -0.33, "RPBE": -0.37, "range": "0.08 eV, 25% of their mean size (0.04 eV without RPBE)", "signs": "agree"}, "rates": {"about": "By transition-state theory, at kT/h over the highest in free energy of the top and the two sides, with no tunnelling, diffusion or count of equivalent paths. Where two fragments meet, a constant is per site, and is to be multiplied by both coverages. The adsorbate's atoms vibrate harmonically on a rigid slab, with imaginary modes and those under 50 cm⁻¹ raised to that, which understates the entropy of what is loosely bound.", "°C": [200, 300, 400], "forward": {"rev-vdW-DF2_zero_point_change_to_the_top_eV": 0.03, "rev-vdW-DF2_prefactor_over_the_top_at_300_°C_per_s": "1.7e+13", "log10_rate_constant_per_s": {"rev-vdW-DF2": [8.7, 9.5, 10.1], "r²SCAN+rVV10": [7.9, 8.9, 9.6], "optB88-vdW": [9.0, 9.8, 10.3], "RPBE": [11.8, 12.1, 12.3], "range": [3.9, 3.2, 2.7], "range_without_RPBE": [1.1, 0.9, 0.7]}}, "backward": {"rev-vdW-DF2_zero_point_change_to_the_top_eV": 0.0, "rev-vdW-DF2_prefactor_over_the_top_at_300_°C_per_s": "2.6e+13", "log10_rate_constant_per_s": {"rev-vdW-DF2": [6.0, 7.3, 8.2], "r²SCAN+rVV10": [5.3, 6.8, 7.8], "optB88-vdW": [6.1, 7.4, 8.3], "RPBE": [8.4, 9.3, 9.9], "range": [3.1, 2.5, 2.1], "range_without_RPBE": [0.8, 0.6, 0.5]}}}, "in_rev-vdW-DF2": {"apart": {"RuO(chd)*": "Ru to 4 Ru; C to 1 Ru (×2); O to 2 Ru", "Ru(chd)*": "Ru to 5 Ru; C to 1 Ru (×3)", "O*": "O to 3 Ru"}, "along_the_path": {"before": {"eV_against_the_top_on_the_structures_mesh": -0.05, "parting_Ru1–O16_Å": 2.12, "bonded": "Ru to 4 Ru; C to 1 Ru; O to 2 Ru"}, "top": {"eV_against_the_top_on_the_structures_mesh": 0.0, "parting_Ru1–O16_Å": 2.49, "bonded": "Ru to 4 Ru; C to 1 Ru; O to 3 Ru"}, "after": {"eV_against_the_top_on_the_structures_mesh": -0.19, "parting_Ru1–O16_Å": 3.08, "bonded": "Ru to 4 Ru; O to 3 Ru"}}, "at_the_top": {"bonds_to_the_slab_Å": {"Ru1–Ru(s)": [2.56, 2.61, 2.64, 2.67], "C14–Ru(s)": [2.5], "O16–Ru(s)": [2.01, 2.02, 2.23]}, "own_bonds_Å": {"Ru1–C2": 2.14, "Ru1–C4": 2.17, "C2–C4": 1.43, "Ru1–C6": 2.24, "C4–C6": 1.42, "C6–C8": 1.51, "C8–C11": 1.54, "Ru1–C14": 2.17, "C2–C14": 1.45, "C11–C14": 1.52}, "bader_charge_e": -0.68, "bader_charges_e": {"Ru1": 0.4, "C2": -0.1, "C4": -0.1, "C6": -0.1, "C8": 0.05, "C11": 0.05, "C14": -0.17, "O16": -0.89}, "work_function_eV": {"clean": 5.2, "with_it": 4.22}, "d_band_centre_of_the_bonded_atoms_when_clean_eV": -1.38, "largest_move_of_a_slab_atom_Å": 0.13, "wavenumbers_cm-1": "68i 55 57 78 83 116 143 169 249 293 323 360 409 506 513 527 577 757 779 797 831 864 877 919 971 995 1015 1053 1063 1117 1158 1199 1248 1270 1307 1352 1391 1403 1421 1436 2682 2883 2889 2909 2929 3058 3075 3098", "structure_Å": "Ru1 0.00 0.00 1.65; C2 -0.37 1.31 3.30; H3 0.14 2.27 3.36; C4 0.20 0.10 3.81; H5 1.22 0.10 4.19; C6 -0.51 -1.10 3.53; H7 0.03 -2.04 3.69; C8 -2.01 -1.17 3.56; H9 -2.35 -1.95 2.86; H10 -2.35 -1.51 4.56; C11 -2.65 0.18 3.20; H12 -3.08 0.68 4.09; H13 -3.49 0.04 2.49; C14 -1.61 1.11 2.59; H15 -2.04 2.05 2.14; O16 2.19 -1.14 1.33; Ru(s) 1.02 1.45 -0.26; Ru(s) 1.02 -1.32 -0.29; Ru(s) -1.59 1.44 0.11; Ru(s) -1.64 -1.38 0.05; Ru(s) 3.21 -2.66 0.05; Ru(s) 3.24 0.03 0.05"}}, "doubts": ["Some of these results are doubtful; see the notes after them."], "notes_on_the_results": {"doubts": ["Ru(chd)* has a ring that lies on the slab, and holds its Ru by only one carbon, so it's well on the way to splitting."]}, "run_times": ["a search for a fragment's poses with the learned potential PET-MAD (72 atoms): 506 s on 16 vCPUs (Intel Xeon).", "a search for a step's saddles with the learned potential PET-MAD (72 atoms): 906 s on 16 vCPUs (AMD EPYC).", "rev-vdW-DF2 search for a saddle and its ends in our DFT code, with the learned potential PET-MAD choosing the steps, 2 runs (72 atoms): 639 to 774 s each on 16 vCPUs (Intel Xeon).", "rev-vdW-DF2 relaxation of a slab in our DFT code (56 atoms): 27 s on 16 vCPUs (AMD EPYC).", "rev-vdW-DF2 single point on a slab in our DFT code, with a search for lower electronic states, 3 runs (56 to 72 atoms): 19 to 612 s each on 16 vCPUs (AMD EPYC, Intel Xeon).", "r²SCAN+rVV10 single point on a slab in our DFT code, with a search for lower electronic states, 2 runs (56 to 72 atoms): 107 to 212 s each on 16 vCPUs (AMD EPYC).", "optB88-vdW single point on a slab in our DFT code, with a search for lower electronic states, 2 runs (56 to 72 atoms): 67 to 68 s each on 16 vCPUs (AMD EPYC, Intel Xeon).", "RPBE single point on a slab in our DFT code, with a search for lower electronic states, 2 runs (56 to 72 atoms): 29 to 47 s each on 16 vCPUs (AMD EPYC).", "searches for saddles and their ends with a learned potential, and not DFT (72 atoms): 28 s on one shared H100.", "rev-vdW-DF2 force constants of an adsorbate by finite differences in our DFT code, 3 runs (72 atoms): 390 to 564 s each on 16 vCPUs (AMD EPYC)."]}